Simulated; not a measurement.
{"formula": "CsErZnTe3", "space_group": "Cmcm", "property": "a lanthanide's 4f levels, the gap with them, and whether a valence holds", "method": {"name": "r²SCAN+U on the 4f shell, starting from the crystal as relaxed in r²SCAN+rVV10", "program": "our DFT code", "settings": {"U": 5, "valence": 3}, "run_in": "r²SCAN+U, with Er³⁺ and U = 5 eV", "in_general": "The crystal is recalculated, unmoved, with U on the 4f electrons, their spins usually parallel, without spin–orbit coupling or multiplets. Gaps are mostly too narrow: at U = 5 eV, EuO gets 0.3 eV in its measured cell, against 0.9 measured (Steeneken, arXiv:1203.6771), and less if relaxed without U. Trivalent ions' 4f levels lie 1.5 to 2.5 eV too low against anions' states, which widens Ce³⁺'s gaps. Our DFT code or VASP gives the states and their weights on the 4f shell, and our own scripts steer the shell to its valence and read the levels from those weights.", "caveats": ["Against an anion's states this method often puts a trivalent ion's 4f levels 1.5 to 2.5 eV too low, as measured gaps show.", "The U of 5 eV was chosen here among published values, partly by the measured gaps of the lanthanides' sesquioxides, which may have included this crystal.", "Our PAW files hold the 4f electrons of Er in the core, as those of a trivalent ion, so its 4f moments and levels are left out unless a method treats that shell by name."]}, "notes": ["Which orbitals are filled was chosen by a search in PBEsol+U, which doesn't prove that no filling is lower."], "values": {"band_gap_with_the_4f_electrons_by_r²SCAN+U_in_eV": 1.64, "position_of_the_highest_filled_4f_level_by_r²SCAN+U_in_eV": -6.7, "position_of_the_lowest_empty_4f_level_by_r²SCAN+U_in_eV": 2.0, "whether_the_4f_shell_keeps_its_valence_in_r²SCAN+U": true}, "structure": {"cell": {"a": 4.353, "b": 16.746, "c": 11.537}, "sites": [["Cs", "4c", 0, 0.2552, 0.25], ["Er", "4a", 0, 0, 0], ["Zn", "4c", 0, 0.5402, 0.25], ["Te", "4c", 0, 0.942, 0.25], ["Te", "8f", 0, 0.3779, 0.5555]], "relaxed_in": "r²SCAN+rVV10", "starting_structure": "a measured one from the Crystallography Open Database"}, "notes_on_the_results": {"notes": ["4f levels: our DFT code calculated the crystal again in r²SCAN+U, with U − J = 5 eV on Er's 4f electrons, which are in the valence, without spin–orbit coupling and without moving an atom. It started Er as Er³⁺, 4f¹¹, with all 4f spins parallel.", "The shell keeps that count. Its empty orbitals take 0.02 electrons more, by mixing with the neighbours' states.", "The highest filled 4f level is centred 6.7 eV below the top of the filled states that are less than half 4f, and the lowest empty one 2.0 eV above that top. Against an anion's states this method often puts a trivalent ion's 4f levels 1.5 to 2.5 eV too low, as measured gaps show.", "Band gap with the 4f electrons: 1.64 eV, from states that are 0% 4f to states that are 0% 4f.", "The spin moment on Er is 3.02 μB, and the net spin moment 3.00 μB per formula unit. By Hund's rules the free ion has an orbital moment too, which is left out here, and which adds to the spin, for J = 15/2 and gJ = 9.00 μB."]}, "run_times": {"this_calculation": ["Our DFT code, r²SCAN+U ground state and band edges, after a search of 4f occupations in PBEsol+U (12 atoms, 20 k-points, spin-polarised): 91 s on 16 vCPUs (AMD EPYC)."]}}